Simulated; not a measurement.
{"formula": "ZrRu4Zn2Ge", "space_group": "P4/mmm", "property": "plasma frequency and Fermi velocity", "method": {"name": "r²SCAN", "program": "The DFT code and BoltzTraP2 26.3.1", "known_error": "In our tests on 28 metals, its plasma frequencies missed the measured ones by 13% in the median and were mostly too high, most of all in the magnets Fe and FeSn, at 1.7 and 2.6 times the measured."}, "notes": ["BoltzTraP2 interpolated the bands from 168 irreducible k-points. The sums over the Fermi surface are at 300 K, without spin–orbit coupling. The plasma frequency is Drude's, unscreened. All electrons are taken to have one mean free path λ, which isn't calculated. Correlations that make electrons heavier are left out.", "These are the figures of the magnetic order that is given, and can change much with that order."], "caution": "The crystal's structure or ground state is in some doubt; see the notes after the results.", "structure": {"cell": {"a": 4.316, "c": 6.167}, "sites": [["Zr", "1a", 0, 0, 0], ["Ru", "4i", 0, 0.5, 0.2707], ["Zn", "1b", 0, 0, 0.5], ["Zn", "1c", 0.5, 0.5, 0], ["Ge", "1d", 0.5, 0.5, 0.5]], "relaxed_in": "r²SCAN", "starting_structure": "a calculated one from the Open Quantum Materials Database"}, "values": {"plasma_frequency_eV": 4.6, "rms_fermi_velocity_1e5_m_per_s": 4.08, "resistivity_times_mean_free_path_1e-16_ohm_m2": 10.2, "lowest_plasma_frequency_eV": 4.22, "highest_plasma_frequency_eV": 4.78, "resistivity_times_mean_free_path_along_best_axis_1e-16_ohm_m2": 9.59, "resistivity_times_mean_free_path_along_worst_axis_1e-16_ohm_m2": 11.7, "spin_polarisation_of_current_percent": 5}, "ground_state": {"method": "r²SCAN", "program": "dft", "energy_above_hull_meV_per_atom": 98, "magnetic_order": "ferromagnetic", "kind_of_order_is_decided_in_this_method": false}, "notes_on_the_results": {"notes": ["The plasma frequency is 4.78 eV in the ab plane and 4.22 along c, with a root mean square of 4.60.", "The resistivity times λ is 9.59 × 10⁻¹⁶ Ω m² in the ab plane and 11.7 along c, with a harmonic mean of 10.2.", "The mean plasma frequency is 3.33 eV for the majority spin and 3.17 eV for the minority spin, which add in squares. In these sums the two spins have 0.24 and 0.46 states per eV and atom, with root-mean-square velocities of 5.03 and 3.48 × 10⁵ m/s. With one relaxation time, the current's spin polarisation is 5%, in favour of the majority spin.", "The remaining notes are on the crystal's structure and ground state.", "The magnetic order is undecided, since the lowest states are too close to rank with confidence. DFT often gives a metal weak moments that the real one lacks, so this one's may not be real."]}, "run_times": {"this_property": ["r²SCAN single point with band energies, 3 runs (8 atoms, 768 k-points, spin-polarised): from 10 s (bands at 75 k-points) to 19 s (bands at 320 k-points) on 16 vCPUs (AMD EPYC), summing to 43 s.", "BoltzTraP2, band interpolation and Boltzmann transport, 2 runs (8 atoms, 18 bands): 13 s (168 irreducible k-points) and 14 s (75 irreducible k-points) on 4 vCPUs (AMD EPYC).", "Together these used 13 vCPU-minutes."]}}